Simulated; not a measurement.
{"series": "X–H → bare X + H in a nearby bond (X is the site's own atom), at the dangling bond that H111 leaves in a stack of SiO₂ on Si(001) (model 3), and in stacks of the same bonding, by the channel's share of Ge", "what_changes": "the channel's share of Ge", "about": "These values are gathered from the members' own records, and the series may have further members that aren't given here. A pair of members is compared in the methods that have both. The methods disagree on it if two put it in opposite orders, each by more than any stated margin, and it's otherwise too close to tell if one is within that margin. Signs are counted likewise. A percentage is null where the mean size is within the margin. Agreement between methods doesn't show that they're right.", "quantities": [{"quantity": "the barrier from the start, in eV", "methods_and_checks": [{"for": ["0%: a dangling bond on Si, backed by two Si and one O, with Si"], "about": "Plane-wave PAW DFT, with waves that fade out about a cutoff of 510 eV and end at 561, the one k-point (¼, ¼, ¼) and 0.01 eV of Gaussian smearing. A learned potential proposed each route, and r²SCAN and HSE06 each relaxed its ends and its elastic band, unless a member's note says otherwise. The other hybrids are single points on HSE06's path, and the other functionals on r²SCAN's. Each member has its own lowest route, so the partner atoms can differ, as well as what the series changes. A route has a start and an end. Each is this route's own local minimum, with the reactants or the products side by side, and their lowest form can lie well under it. Against 10 measured activation energies of H₂'s reaction with dangling bonds and of the H's loss, with zero-point terms, HSE06 was 0.35 eV off on average (16% of their size). That missed our marks, but beat predicting no change between like cases. The others' mean misses were: HISS 0.36 eV (17%), r²SCAN 0.39 eV (18%). At the Si and Ge of a channel, its barriers counted from H₂ in the gas were on average 0.33 eV too low (21%), and its energies to free an H atom 0.48 eV too high (18%). Some of the measured barriers count from H₂ dissolved in the oxide, which could move that first error by 0.1 eV (6%) either way. Those are all in Si, SiGe, SiC or SiO₂, and no other material's, passivant's or step's energy was checked. On SiO₂ on Si(001) (model 3): The disorder of so small a cell leaves a built-in field of about 0.5 V/nm in the film, in HSE06, which shifts its levels with depth."}, {"for": ["25%: a dangling bond on Si, backed by two Si and one O, with Si₀.₇₅Ge₀.₂₅"], "about": "Plane-wave PAW DFT, with waves that fade out about a cutoff of 510 eV and end at 561, the one k-point (¼, ¼, ¼) and 0.01 eV of Gaussian smearing. A learned potential proposed each route, and r²SCAN and HSE06 each relaxed its ends and its elastic band, unless a member's note says otherwise. The other hybrids are single points on HSE06's path, and the other functionals on r²SCAN's. Each member has its own lowest route, so the partner atoms can differ, as well as what the series changes. A route has a start and an end. Each is this route's own local minimum, with the reactants or the products side by side, and their lowest form can lie well under it. Against 10 measured activation energies of H₂'s reaction with dangling bonds and of the H's loss, with zero-point terms, HSE06 was 0.35 eV off on average (16% of their size). That missed our marks, but beat predicting no change between like cases. The others' mean misses were: HISS 0.36 eV (17%), r²SCAN 0.39 eV (18%). At the Si and Ge of a channel, its barriers counted from H₂ in the gas were on average 0.33 eV too low (21%), and its energies to free an H atom 0.48 eV too high (18%). Some of the measured barriers count from H₂ dissolved in the oxide, which could move that first error by 0.1 eV (6%) either way. Those are all in Si, SiGe, SiC or SiO₂, and no other material's, passivant's or step's energy was checked. On SiO₂ on strained Si₀.₇₅Ge₀.₂₅(001): The disorder of so small a cell leaves a built-in field of about 0.5 V/nm in the film, in HSE06, which shifts its levels with depth. The alloy's order has two planes of pure Si and two of half Ge in turn, which a trend with depth will follow. The three planes beside interface 2 have no Ge."}, {"for": ["50%: a dangling bond on Si, backed by one Ge, one O and one Si, with Si₀.₅Ge₀.₅"], "about": "Plane-wave PAW DFT, with waves that fade out about a cutoff of 510 eV and end at 561, the one k-point (¼, ¼, ¼) and 0.01 eV of Gaussian smearing. A learned potential proposed each route, and r²SCAN and HSE06 each relaxed its ends and its elastic band, unless a member's note says otherwise. The other hybrids are single points on HSE06's path, and the other functionals on r²SCAN's. Each member has its own lowest route, so the partner atoms can differ, as well as what the series changes. A route has a start and an end. Each is this route's own local minimum, with the reactants or the products side by side, and their lowest form can lie well under it. Against 10 measured activation energies of H₂'s reaction with dangling bonds and of the H's loss, with zero-point terms, HSE06 was 0.35 eV off on average (16% of their size). That missed our marks, but beat predicting no change between like cases. The others' mean misses were: HISS 0.36 eV (17%), r²SCAN 0.39 eV (18%). At the Si and Ge of a channel, its barriers counted from H₂ in the gas were on average 0.33 eV too low (21%), and its energies to free an H atom 0.48 eV too high (18%). Some of the measured barriers count from H₂ dissolved in the oxide, which could move that first error by 0.1 eV (6%) either way. Those are all in Si, SiGe, SiC or SiO₂, and no other material's, passivant's or step's energy was checked. On SiO₂ on strained Si₀.₅Ge₀.₅(001): The disorder of so small a cell leaves a built-in field of about 0.5 V/nm in the film, in HSE06, which shifts its levels with depth."}], "members": [{"member": "0%: a dangling bond on Si, backed by two Si and one O, with Si", "HSE06": 2.95, "HISS": 3.25, "r²SCAN": 2.87, "RPBE": 2.67}, {"member": "25%: a dangling bond on Si, backed by two Si and one O, with Si₀.₇₅Ge₀.₂₅", "HSE06": 2.94, "HISS": 3.24, "r²SCAN": 2.86, "RPBE": 2.65}, {"member": "50%: a dangling bond on Si, backed by one Ge, one O and one Si, with Si₀.₅Ge₀.₅", "HSE06": 2.94, "HISS": 3.25, "r²SCAN": 2.87, "RPBE": 2.65}], "agreement": {"margin": 0.05, "all methods": {"on_each_member's_sign": {"agree": 3, "disagree": 0}, "on_each_pair's_order": {"agree": 0, "disagree": 0, "too_close_to_tell": 3}}, "HISS against HSE06": {"on_each_member's_sign": {"agree": 3, "disagree": 0}, "on_each_pair's_order": {"agree": 0, "disagree": 0, "too_close_to_tell": 3}, "mean_difference": 0.303, "mean_absolute_difference_as_percent_of_the_mean_size": 10.3, "mean_absolute_difference_in_changes_between_members_as_percent_of_their_mean_size": null}, "r²SCAN against HSE06": {"on_each_member's_sign": {"agree": 3, "disagree": 0}, "on_each_pair's_order": {"agree": 0, "disagree": 0, "too_close_to_tell": 3}, "mean_difference": -0.0767, "mean_absolute_difference_as_percent_of_the_mean_size": 2.6, "mean_absolute_difference_in_changes_between_members_as_percent_of_their_mean_size": null}, "RPBE against HSE06": {"on_each_member's_sign": {"agree": 3, "disagree": 0}, "on_each_pair's_order": {"agree": 0, "disagree": 0, "too_close_to_tell": 3}, "mean_difference": -0.287, "mean_absolute_difference_as_percent_of_the_mean_size": 9.7, "mean_absolute_difference_in_changes_between_members_as_percent_of_their_mean_size": null}}}, {"quantity": "the reverse barrier, in eV", "methods_and_checks": [{"for": ["0%: a dangling bond on Si, backed by two Si and one O, with Si"], "about": "Plane-wave PAW DFT, with waves that fade out about a cutoff of 510 eV and end at 561, the one k-point (¼, ¼, ¼) and 0.01 eV of Gaussian smearing. A learned potential proposed each route, and r²SCAN and HSE06 each relaxed its ends and its elastic band, unless a member's note says otherwise. The other hybrids are single points on HSE06's path, and the other functionals on r²SCAN's. Each member has its own lowest route, so the partner atoms can differ, as well as what the series changes. A route has a start and an end. Each is this route's own local minimum, with the reactants or the products side by side, and their lowest form can lie well under it. Against 10 measured activation energies of H₂'s reaction with dangling bonds and of the H's loss, with zero-point terms, HSE06 was 0.35 eV off on average (16% of their size). That missed our marks, but beat predicting no change between like cases. The others' mean misses were: HISS 0.36 eV (17%), r²SCAN 0.39 eV (18%). At the Si and Ge of a channel, its barriers counted from H₂ in the gas were on average 0.33 eV too low (21%), and its energies to free an H atom 0.48 eV too high (18%). Some of the measured barriers count from H₂ dissolved in the oxide, which could move that first error by 0.1 eV (6%) either way. Those are all in Si, SiGe, SiC or SiO₂, and no other material's, passivant's or step's energy was checked. On SiO₂ on Si(001) (model 3): The disorder of so small a cell leaves a built-in field of about 0.5 V/nm in the film, in HSE06, which shifts its levels with depth."}, {"for": ["25%: a dangling bond on Si, backed by two Si and one O, with Si₀.₇₅Ge₀.₂₅"], "about": "Plane-wave PAW DFT, with waves that fade out about a cutoff of 510 eV and end at 561, the one k-point (¼, ¼, ¼) and 0.01 eV of Gaussian smearing. A learned potential proposed each route, and r²SCAN and HSE06 each relaxed its ends and its elastic band, unless a member's note says otherwise. The other hybrids are single points on HSE06's path, and the other functionals on r²SCAN's. Each member has its own lowest route, so the partner atoms can differ, as well as what the series changes. A route has a start and an end. Each is this route's own local minimum, with the reactants or the products side by side, and their lowest form can lie well under it. Against 10 measured activation energies of H₂'s reaction with dangling bonds and of the H's loss, with zero-point terms, HSE06 was 0.35 eV off on average (16% of their size). That missed our marks, but beat predicting no change between like cases. The others' mean misses were: HISS 0.36 eV (17%), r²SCAN 0.39 eV (18%). At the Si and Ge of a channel, its barriers counted from H₂ in the gas were on average 0.33 eV too low (21%), and its energies to free an H atom 0.48 eV too high (18%). Some of the measured barriers count from H₂ dissolved in the oxide, which could move that first error by 0.1 eV (6%) either way. Those are all in Si, SiGe, SiC or SiO₂, and no other material's, passivant's or step's energy was checked. On SiO₂ on strained Si₀.₇₅Ge₀.₂₅(001): The disorder of so small a cell leaves a built-in field of about 0.5 V/nm in the film, in HSE06, which shifts its levels with depth. The alloy's order has two planes of pure Si and two of half Ge in turn, which a trend with depth will follow. The three planes beside interface 2 have no Ge."}, {"for": ["50%: a dangling bond on Si, backed by one Ge, one O and one Si, with Si₀.₅Ge₀.₅"], "about": "Plane-wave PAW DFT, with waves that fade out about a cutoff of 510 eV and end at 561, the one k-point (¼, ¼, ¼) and 0.01 eV of Gaussian smearing. A learned potential proposed each route, and r²SCAN and HSE06 each relaxed its ends and its elastic band, unless a member's note says otherwise. The other hybrids are single points on HSE06's path, and the other functionals on r²SCAN's. Each member has its own lowest route, so the partner atoms can differ, as well as what the series changes. A route has a start and an end. Each is this route's own local minimum, with the reactants or the products side by side, and their lowest form can lie well under it. Against 10 measured activation energies of H₂'s reaction with dangling bonds and of the H's loss, with zero-point terms, HSE06 was 0.35 eV off on average (16% of their size). That missed our marks, but beat predicting no change between like cases. The others' mean misses were: HISS 0.36 eV (17%), r²SCAN 0.39 eV (18%). At the Si and Ge of a channel, its barriers counted from H₂ in the gas were on average 0.33 eV too low (21%), and its energies to free an H atom 0.48 eV too high (18%). Some of the measured barriers count from H₂ dissolved in the oxide, which could move that first error by 0.1 eV (6%) either way. Those are all in Si, SiGe, SiC or SiO₂, and no other material's, passivant's or step's energy was checked. On SiO₂ on strained Si₀.₅Ge₀.₅(001): The disorder of so small a cell leaves a built-in field of about 0.5 V/nm in the film, in HSE06, which shifts its levels with depth."}], "members": [{"member": "0%: a dangling bond on Si, backed by two Si and one O, with Si", "HSE06": 0.74, "HISS": 0.82, "r²SCAN": 0.74, "RPBE": 0.67}, {"member": "25%: a dangling bond on Si, backed by two Si and one O, with Si₀.₇₅Ge₀.₂₅", "HSE06": 0.76, "HISS": 0.84, "r²SCAN": 0.75, "RPBE": 0.68}, {"member": "50%: a dangling bond on Si, backed by one Ge, one O and one Si, with Si₀.₅Ge₀.₅", "HSE06": 0.76, "HISS": 0.84, "r²SCAN": 0.76, "RPBE": 0.68}], "agreement": {"margin": 0.05, "all methods": {"on_each_member's_sign": {"agree": 3, "disagree": 0}, "on_each_pair's_order": {"agree": 0, "disagree": 0, "too_close_to_tell": 3}}, "HISS against HSE06": {"on_each_member's_sign": {"agree": 3, "disagree": 0}, "on_each_pair's_order": {"agree": 0, "disagree": 0, "too_close_to_tell": 3}, "mean_difference": 0.08, "mean_absolute_difference_as_percent_of_the_mean_size": 10.6, "mean_absolute_difference_in_changes_between_members_as_percent_of_their_mean_size": null}, "r²SCAN against HSE06": {"on_each_member's_sign": {"agree": 3, "disagree": 0}, "on_each_pair's_order": {"agree": 0, "disagree": 0, "too_close_to_tell": 3}, "mean_difference": -0.00333, "mean_absolute_difference_as_percent_of_the_mean_size": 0.4, "mean_absolute_difference_in_changes_between_members_as_percent_of_their_mean_size": null}, "RPBE against HSE06": {"on_each_member's_sign": {"agree": 3, "disagree": 0}, "on_each_pair's_order": {"agree": 0, "disagree": 0, "too_close_to_tell": 3}, "mean_difference": -0.0767, "mean_absolute_difference_as_percent_of_the_mean_size": 10.2, "mean_absolute_difference_in_changes_between_members_as_percent_of_their_mean_size": null}}}, {"quantity": "the reaction energy, in eV", "methods_and_checks": [{"for": ["0%: a dangling bond on Si, backed by two Si and one O, with Si"], "about": "Plane-wave PAW DFT, with waves that fade out about a cutoff of 510 eV and end at 561, the one k-point (¼, ¼, ¼) and 0.01 eV of Gaussian smearing. A learned potential proposed each route, and r²SCAN and HSE06 each relaxed its ends and its elastic band, unless a member's note says otherwise. The other hybrids are single points on HSE06's path, and the other functionals on r²SCAN's. Each member has its own lowest route, so the partner atoms can differ, as well as what the series changes. A route has a start and an end. Each is this route's own local minimum, with the reactants or the products side by side, and their lowest form can lie well under it. Against 10 measured activation energies of H₂'s reaction with dangling bonds and of the H's loss, with zero-point terms, HSE06 was 0.35 eV off on average (16% of their size). That missed our marks, but beat predicting no change between like cases. The others' mean misses were: HISS 0.36 eV (17%), r²SCAN 0.39 eV (18%). At the Si and Ge of a channel, its barriers counted from H₂ in the gas were on average 0.33 eV too low (21%), and its energies to free an H atom 0.48 eV too high (18%). Some of the measured barriers count from H₂ dissolved in the oxide, which could move that first error by 0.1 eV (6%) either way. Those are all in Si, SiGe, SiC or SiO₂, and no other material's, passivant's or step's energy was checked. On SiO₂ on Si(001) (model 3): The disorder of so small a cell leaves a built-in field of about 0.5 V/nm in the film, in HSE06, which shifts its levels with depth."}, {"for": ["25%: a dangling bond on Si, backed by two Si and one O, with Si₀.₇₅Ge₀.₂₅"], "about": "Plane-wave PAW DFT, with waves that fade out about a cutoff of 510 eV and end at 561, the one k-point (¼, ¼, ¼) and 0.01 eV of Gaussian smearing. A learned potential proposed each route, and r²SCAN and HSE06 each relaxed its ends and its elastic band, unless a member's note says otherwise. The other hybrids are single points on HSE06's path, and the other functionals on r²SCAN's. Each member has its own lowest route, so the partner atoms can differ, as well as what the series changes. A route has a start and an end. Each is this route's own local minimum, with the reactants or the products side by side, and their lowest form can lie well under it. Against 10 measured activation energies of H₂'s reaction with dangling bonds and of the H's loss, with zero-point terms, HSE06 was 0.35 eV off on average (16% of their size). That missed our marks, but beat predicting no change between like cases. The others' mean misses were: HISS 0.36 eV (17%), r²SCAN 0.39 eV (18%). At the Si and Ge of a channel, its barriers counted from H₂ in the gas were on average 0.33 eV too low (21%), and its energies to free an H atom 0.48 eV too high (18%). Some of the measured barriers count from H₂ dissolved in the oxide, which could move that first error by 0.1 eV (6%) either way. Those are all in Si, SiGe, SiC or SiO₂, and no other material's, passivant's or step's energy was checked. On SiO₂ on strained Si₀.₇₅Ge₀.₂₅(001): The disorder of so small a cell leaves a built-in field of about 0.5 V/nm in the film, in HSE06, which shifts its levels with depth. The alloy's order has two planes of pure Si and two of half Ge in turn, which a trend with depth will follow. The three planes beside interface 2 have no Ge."}, {"for": ["50%: a dangling bond on Si, backed by one Ge, one O and one Si, with Si₀.₅Ge₀.₅"], "about": "Plane-wave PAW DFT, with waves that fade out about a cutoff of 510 eV and end at 561, the one k-point (¼, ¼, ¼) and 0.01 eV of Gaussian smearing. A learned potential proposed each route, and r²SCAN and HSE06 each relaxed its ends and its elastic band, unless a member's note says otherwise. The other hybrids are single points on HSE06's path, and the other functionals on r²SCAN's. Each member has its own lowest route, so the partner atoms can differ, as well as what the series changes. A route has a start and an end. Each is this route's own local minimum, with the reactants or the products side by side, and their lowest form can lie well under it. Against 10 measured activation energies of H₂'s reaction with dangling bonds and of the H's loss, with zero-point terms, HSE06 was 0.35 eV off on average (16% of their size). That missed our marks, but beat predicting no change between like cases. The others' mean misses were: HISS 0.36 eV (17%), r²SCAN 0.39 eV (18%). At the Si and Ge of a channel, its barriers counted from H₂ in the gas were on average 0.33 eV too low (21%), and its energies to free an H atom 0.48 eV too high (18%). Some of the measured barriers count from H₂ dissolved in the oxide, which could move that first error by 0.1 eV (6%) either way. Those are all in Si, SiGe, SiC or SiO₂, and no other material's, passivant's or step's energy was checked. On SiO₂ on strained Si₀.₅Ge₀.₅(001): The disorder of so small a cell leaves a built-in field of about 0.5 V/nm in the film, in HSE06, which shifts its levels with depth."}], "members": [{"member": "0%: a dangling bond on Si, backed by two Si and one O, with Si", "HSE06": 2.21, "HISS": 2.43, "r²SCAN": 2.13, "RPBE": 2.0}, {"member": "25%: a dangling bond on Si, backed by two Si and one O, with Si₀.₇₅Ge₀.₂₅", "HSE06": 2.18, "HISS": 2.4, "r²SCAN": 2.1, "RPBE": 1.97}, {"member": "50%: a dangling bond on Si, backed by one Ge, one O and one Si, with Si₀.₅Ge₀.₅", "HSE06": 2.18, "HISS": 2.4, "r²SCAN": 2.11, "RPBE": 1.97}], "agreement": {"margin": 0.05, "all methods": {"on_each_member's_sign": {"agree": 3, "disagree": 0}, "on_each_pair's_order": {"agree": 0, "disagree": 0, "too_close_to_tell": 3}}, "HISS against HSE06": {"on_each_member's_sign": {"agree": 3, "disagree": 0}, "on_each_pair's_order": {"agree": 0, "disagree": 0, "too_close_to_tell": 3}, "mean_difference": 0.22, "mean_absolute_difference_as_percent_of_the_mean_size": 10.0, "mean_absolute_difference_in_changes_between_members_as_percent_of_their_mean_size": null}, "r²SCAN against HSE06": {"on_each_member's_sign": {"agree": 3, "disagree": 0}, "on_each_pair's_order": {"agree": 0, "disagree": 0, "too_close_to_tell": 3}, "mean_difference": -0.0767, "mean_absolute_difference_as_percent_of_the_mean_size": 3.5, "mean_absolute_difference_in_changes_between_members_as_percent_of_their_mean_size": null}, "RPBE against HSE06": {"on_each_member's_sign": {"agree": 3, "disagree": 0}, "on_each_pair's_order": {"agree": 0, "disagree": 0, "too_close_to_tell": 3}, "mean_difference": -0.21, "mean_absolute_difference_as_percent_of_the_mean_size": 9.6, "mean_absolute_difference_in_changes_between_members_as_percent_of_their_mean_size": null}}}, {"quantity": "the top's height over the separated reactants, with the site neutral, any molecule in the gas and any carrier at the band edge of the material that each member names, in eV", "methods_and_checks": [{"for": ["0%: a dangling bond on Si, backed by two Si and one O, with Si"], "about": "Plane-wave PAW DFT, with waves that fade out about a cutoff of 510 eV and end at 561, the one k-point (¼, ¼, ¼) and 0.01 eV of Gaussian smearing. A learned potential proposed each route, and r²SCAN and HSE06 each relaxed its ends and its elastic band, unless a member's note says otherwise. The other hybrids are single points on HSE06's path, and the other functionals on r²SCAN's. Each member has its own lowest route, so the partner atoms can differ, as well as what the series changes. A route has a start and an end. Each is this route's own local minimum, with the reactants or the products side by side, and their lowest form can lie well under it. Against 10 measured activation energies of H₂'s reaction with dangling bonds and of the H's loss, with zero-point terms, HSE06 was 0.35 eV off on average (16% of their size). That missed our marks, but beat predicting no change between like cases. The others' mean misses were: HISS 0.36 eV (17%), r²SCAN 0.39 eV (18%). At the Si and Ge of a channel, its barriers counted from H₂ in the gas were on average 0.33 eV too low (21%), and its energies to free an H atom 0.48 eV too high (18%). Some of the measured barriers count from H₂ dissolved in the oxide, which could move that first error by 0.1 eV (6%) either way. Those are all in Si, SiGe, SiC or SiO₂, and no other material's, passivant's or step's energy was checked. On SiO₂ on Si(001) (model 3): The disorder of so small a cell leaves a built-in field of about 0.5 V/nm in the film, in HSE06, which shifts its levels with depth."}, {"for": ["25%: a dangling bond on Si, backed by two Si and one O, with Si₀.₇₅Ge₀.₂₅"], "about": "Plane-wave PAW DFT, with waves that fade out about a cutoff of 510 eV and end at 561, the one k-point (¼, ¼, ¼) and 0.01 eV of Gaussian smearing. A learned potential proposed each route, and r²SCAN and HSE06 each relaxed its ends and its elastic band, unless a member's note says otherwise. The other hybrids are single points on HSE06's path, and the other functionals on r²SCAN's. Each member has its own lowest route, so the partner atoms can differ, as well as what the series changes. A route has a start and an end. Each is this route's own local minimum, with the reactants or the products side by side, and their lowest form can lie well under it. Against 10 measured activation energies of H₂'s reaction with dangling bonds and of the H's loss, with zero-point terms, HSE06 was 0.35 eV off on average (16% of their size). That missed our marks, but beat predicting no change between like cases. The others' mean misses were: HISS 0.36 eV (17%), r²SCAN 0.39 eV (18%). At the Si and Ge of a channel, its barriers counted from H₂ in the gas were on average 0.33 eV too low (21%), and its energies to free an H atom 0.48 eV too high (18%). Some of the measured barriers count from H₂ dissolved in the oxide, which could move that first error by 0.1 eV (6%) either way. Those are all in Si, SiGe, SiC or SiO₂, and no other material's, passivant's or step's energy was checked. On SiO₂ on strained Si₀.₇₅Ge₀.₂₅(001): The disorder of so small a cell leaves a built-in field of about 0.5 V/nm in the film, in HSE06, which shifts its levels with depth. The alloy's order has two planes of pure Si and two of half Ge in turn, which a trend with depth will follow. The three planes beside interface 2 have no Ge."}, {"for": ["50%: a dangling bond on Si, backed by one Ge, one O and one Si, with Si₀.₅Ge₀.₅"], "about": "Plane-wave PAW DFT, with waves that fade out about a cutoff of 510 eV and end at 561, the one k-point (¼, ¼, ¼) and 0.01 eV of Gaussian smearing. A learned potential proposed each route, and r²SCAN and HSE06 each relaxed its ends and its elastic band, unless a member's note says otherwise. The other hybrids are single points on HSE06's path, and the other functionals on r²SCAN's. Each member has its own lowest route, so the partner atoms can differ, as well as what the series changes. A route has a start and an end. Each is this route's own local minimum, with the reactants or the products side by side, and their lowest form can lie well under it. Against 10 measured activation energies of H₂'s reaction with dangling bonds and of the H's loss, with zero-point terms, HSE06 was 0.35 eV off on average (16% of their size). That missed our marks, but beat predicting no change between like cases. The others' mean misses were: HISS 0.36 eV (17%), r²SCAN 0.39 eV (18%). At the Si and Ge of a channel, its barriers counted from H₂ in the gas were on average 0.33 eV too low (21%), and its energies to free an H atom 0.48 eV too high (18%). Some of the measured barriers count from H₂ dissolved in the oxide, which could move that first error by 0.1 eV (6%) either way. Those are all in Si, SiGe, SiC or SiO₂, and no other material's, passivant's or step's energy was checked. On SiO₂ on strained Si₀.₅Ge₀.₅(001): The disorder of so small a cell leaves a built-in field of about 0.5 V/nm in the film, in HSE06, which shifts its levels with depth."}], "members": [{"member": "0%: a dangling bond on Si, backed by two Si and one O, with Si", "HSE06": 2.95, "HISS": 3.25, "r²SCAN": 2.87, "RPBE": 2.66}, {"member": "25%: a dangling bond on Si, backed by two Si and one O, with Si₀.₇₅Ge₀.₂₅", "HSE06": 2.94, "HISS": 3.24, "r²SCAN": 2.86, "RPBE": 2.65}, {"member": "50%: a dangling bond on Si, backed by one Ge, one O and one Si, with Si₀.₅Ge₀.₅", "HSE06": 2.94, "HISS": 3.25, "r²SCAN": 2.87, "RPBE": 2.65}], "agreement": {"margin": 0.05, "all methods": {"on_each_member's_sign": {"agree": 3, "disagree": 0}, "on_each_pair's_order": {"agree": 0, "disagree": 0, "too_close_to_tell": 3}}, "HISS against HSE06": {"on_each_member's_sign": {"agree": 3, "disagree": 0}, "on_each_pair's_order": {"agree": 0, "disagree": 0, "too_close_to_tell": 3}, "mean_difference": 0.303, "mean_absolute_difference_as_percent_of_the_mean_size": 10.3, "mean_absolute_difference_in_changes_between_members_as_percent_of_their_mean_size": null}, "r²SCAN against HSE06": {"on_each_member's_sign": {"agree": 3, "disagree": 0}, "on_each_pair's_order": {"agree": 0, "disagree": 0, "too_close_to_tell": 3}, "mean_difference": -0.0767, "mean_absolute_difference_as_percent_of_the_mean_size": 2.6, "mean_absolute_difference_in_changes_between_members_as_percent_of_their_mean_size": null}, "RPBE against HSE06": {"on_each_member's_sign": {"agree": 3, "disagree": 0}, "on_each_pair's_order": {"agree": 0, "disagree": 0, "too_close_to_tell": 3}, "mean_difference": -0.29, "mean_absolute_difference_as_percent_of_the_mean_size": 9.9, "mean_absolute_difference_in_changes_between_members_as_percent_of_their_mean_size": null}}}]}